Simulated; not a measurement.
{"formula": "PdCu12Au3", "space_group": "P4/mmm", "property": "plasma frequency and Fermi velocity", "method": {"name": "r²SCAN", "program": "The DFT code and BoltzTraP2 26.3.1", "known_error": "In our tests on 28 metals, its plasma frequencies missed the measured ones by 13% in the median and were mostly too high, most of all in the magnets Fe and FeSn, at 1.7 and 2.6 times the measured."}, "notes": ["BoltzTraP2 interpolated the bands from 1708 irreducible k-points. The sums over the Fermi surface are at 300 K, without spin–orbit coupling. The plasma frequency is Drude's, unscreened. All electrons are taken to have one mean free path λ, which isn't calculated. Correlations that make electrons heavier are left out."], "values": {"plasma_frequency_eV": 6.37, "rms_fermi_velocity_1e5_m_per_s": 9.47, "resistivity_times_mean_free_path_1e-16_ohm_m2": 12.2, "lowest_plasma_frequency_eV": 6.15, "highest_plasma_frequency_eV": 6.47, "resistivity_times_mean_free_path_along_best_axis_1e-16_ohm_m2": 11.7, "resistivity_times_mean_free_path_along_worst_axis_1e-16_ohm_m2": 13.3}, "structure": {"cell": {"a": 3.728, "c": 14.793}, "sites": [["Pd", "1a", 0, 0, 0], ["Cu", "1c", 0.5, 0.5, 0], ["Cu", "1d", 0.5, 0.5, 0.5], ["Cu", "2h", 0.5, 0.5, 0.2468], ["Cu", "4i", 0, 0.5, 0.1213], ["Cu", "4i", 0, 0.5, 0.3736], ["Au", "1b", 0, 0, 0.5], ["Au", "2g", 0, 0, 0.2475]], "relaxed_in": "r²SCAN", "starting_structure": "a calculated one from the Alexandria database"}, "ground_state": {"method": "r²SCAN", "program": "dft", "energy_above_hull_meV_per_atom": 0, "magnetic_order": "none"}, "notes_on_the_results": {"notes": ["The plasma frequency is 6.47 eV in the ab plane and 6.15 along c, with a root mean square of 6.37. On their own k-mesh, these sums have 0.22 states per eV and atom at the Fermi level.", "The resistivity times λ is 11.7 × 10⁻¹⁶ Ω m² in the ab plane and 13.3 along c, with a harmonic mean of 12.2."]}, "run_times": {"this_property": ["r²SCAN single point with band energies, 13 runs (16 atoms, 256 k-points): from 13 s (bands at 56 k-points) to 76 s (bands at 427 k-points) on 16 vCPUs, summing to 9.9 min.", "BoltzTraP2, band interpolation and Boltzmann transport, 5 runs (16 atoms, 11 bands): from 19 s (56 irreducible k-points) to 63 s (1,708 irreducible k-points) on 4 vCPUs (AMD EPYC), summing to 2.8 min.", "Together these used 2.8 vCPU-hours."]}}